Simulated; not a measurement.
{"formula": "Zn2TaN3", "space_group": "Cmc2_1", "property": "Raman spectrum", "method": {"name": "harmonic modes at Γ, from force constants, Born charges and Raman tensors by perturbation theory in r²SCAN, with Placzek's formula for a powder's areas at 532 nm and 300 K, off resonance", "program": "The DFT code, with our own scripts for the modes, their symmetries and their areas", "known_error": "In our tests on 40 insulators, half of 110 measured Raman lines were met within 1.4%, and nine in ten within 7%; the line of largest area was the one that is measured strongest in 8 of 10 crystals (whose spectra we took from memory), and no efficiency was set against a measured one."}, "notes": ["Strongest means of largest area. Widths aren't calculated, and a narrow line may stand taller.", "Only a few kinds of bond are examined in naming a mode's motion, so it may also stretch others.", "Polar modes are given at their transverse frequencies, with only the Raman area that is scattered within about 15 cm⁻¹ of those. Their longitudinal and oblique waves scatter at other frequencies, and are left out of the lines, the total and the shares.", "The values leave out spin–orbit coupling.", "The remaining notes are on the crystal's structure and ground state.", "The gap in r²SCAN is typically 20 to 30% too narrow, by our tests."], "caution": "Some of these results are doubtful; see the notes after them.", "values": {"lines_allowed_by_symmetry": 33, "strongest_line_cm-1": 819, "strongest_line_percent_of_area": 56, "strongest_line_efficiency_1e-9_per_cm_per_sr": 760, "total_efficiency_1e-9_per_cm_per_sr": 1400, "lines": [{"frequency_cm-1": 97, "symmetry": "A2", "area_percent_of_strongest": 2, "kinetic_energy_and_motion": "Ta 46%, Zn 46%"}, {"frequency_cm-1": 108, "symmetry": "A1", "area_percent_of_strongest": "<1", "kinetic_energy_and_motion": "Zn 56%, Ta 34%"}, {"frequency_cm-1": 146, "symmetry": "A2", "area_percent_of_strongest": "<1", "kinetic_energy_and_motion": "Zn 83%"}, {"frequency_cm-1": 147, "symmetry": "A1", "area_percent_of_strongest": 1, "kinetic_energy_and_motion": "Zn 54%, Ta 41%"}, {"frequency_cm-1": 149, "symmetry": "B1", "area_percent_of_strongest": "<1", "kinetic_energy_and_motion": "Zn 91%"}, {"frequency_cm-1": 150, "symmetry": "A2", "area_percent_of_strongest": "<1", "kinetic_energy_and_motion": "Zn 79%, Ta 15%"}, {"frequency_cm-1": 155, "symmetry": "B2", "area_percent_of_strongest": "<1", "kinetic_energy_and_motion": "Zn 85%"}, {"frequency_cm-1": 159, "symmetry": "B2", "area_percent_of_strongest": 5, "kinetic_energy_and_motion": "Zn 52%, Ta 43%"}, {"frequency_cm-1": 172, "symmetry": "B1", "area_percent_of_strongest": 2, "kinetic_energy_and_motion": "Zn 82%"}, {"frequency_cm-1": 173, "symmetry": "A1", "area_percent_of_strongest": "<1", "kinetic_energy_and_motion": "Zn 97%"}, {"frequency_cm-1": 193, "symmetry": "B2", "area_percent_of_strongest": 4, "kinetic_energy_and_motion": "Zn 50%, Ta 46%"}, {"frequency_cm-1": 201, "symmetry": "A1", "area_percent_of_strongest": 3, "kinetic_energy_and_motion": "Ta 55%, Zn 41%"}, {"frequency_cm-1": 215, "symmetry": "A2", "area_percent_of_strongest": 2, "kinetic_energy_and_motion": "Zn 81%, Ta 16%"}, {"frequency_cm-1": 216, "symmetry": "B1", "area_percent_of_strongest": "<1", "kinetic_energy_and_motion": "Zn 80%, Ta 16%"}, {"frequency_cm-1": 238, "symmetry": "B2", "area_percent_of_strongest": "<1", "kinetic_energy_and_motion": "Zn 67%, Ta 31%"}, {"frequency_cm-1": 385, "symmetry": "A2", "area_percent_of_strongest": 3, "kinetic_energy_and_motion": "N 96%; stretches Zn–N"}, {"frequency_cm-1": 403, "symmetry": "B1", "area_percent_of_strongest": "<1", "kinetic_energy_and_motion": "N 94%; stretches Zn–N"}, {"frequency_cm-1": 420, "symmetry": "A1", "area_percent_of_strongest": "<1", "kinetic_energy_and_motion": "N 89%; stretches Zn–N"}, {"frequency_cm-1": 457, "symmetry": "B2", "area_percent_of_strongest": 2, "kinetic_energy_and_motion": "N 89%; stretches Zn–N"}, {"frequency_cm-1": 465, "symmetry": "B1", "area_percent_of_strongest": 3, "kinetic_energy_and_motion": "N 97%; stretches Zn–N"}, {"frequency_cm-1": 474, "symmetry": "A2", "area_percent_of_strongest": 4, "kinetic_energy_and_motion": "N 95%; stretches Zn–N"}, {"frequency_cm-1": 498, "symmetry": "B1", "area_percent_of_strongest": 2, "kinetic_energy_and_motion": "N 95%; stretches Zn–N"}, {"frequency_cm-1": 498, "symmetry": "A2", "area_percent_of_strongest": "<1", "kinetic_energy_and_motion": "N 97%; stretches Zn–N"}, {"frequency_cm-1": 501, "symmetry": "A1", "area_percent_of_strongest": 5, "kinetic_energy_and_motion": "N 91%; stretches Zn–N"}, {"frequency_cm-1": 524, "symmetry": "B2", "area_percent_of_strongest": 5, "kinetic_energy_and_motion": "N 98%; stretches Zn–N"}, {"frequency_cm-1": 551, "symmetry": "A1", "area_percent_of_strongest": 4, "kinetic_energy_and_motion": "N 96%; stretches Zn–N and Ta–N"}, {"frequency_cm-1": 591, "symmetry": "B2", "area_percent_of_strongest": 9, "kinetic_energy_and_motion": "N 93%; stretches Ta–N and Zn–N"}, {"frequency_cm-1": 648, "symmetry": "A1", "area_percent_of_strongest": 15, "kinetic_energy_and_motion": "N 94%; stretches Ta–N"}, {"frequency_cm-1": 669, "symmetry": "B2", "area_percent_of_strongest": 2, "kinetic_energy_and_motion": "N 93%; stretches Ta–N"}, {"frequency_cm-1": 694, "symmetry": "A2", "area_percent_of_strongest": "<1", "kinetic_energy_and_motion": "N 92%; stretches Ta–N"}, {"frequency_cm-1": 699, "symmetry": "B1", "area_percent_of_strongest": 1, "kinetic_energy_and_motion": "N 93%; stretches Ta–N"}, {"frequency_cm-1": 819, "symmetry": "A1", "area_percent_of_strongest": 100, "kinetic_energy_and_motion": "N 98%; stretches Ta–N"}, {"frequency_cm-1": 845, "symmetry": "B2", "area_percent_of_strongest": 2, "kinetic_energy_and_motion": "N 100%; stretches Ta–N"}], "optical_modes_by_where_symmetry_allows_them": {"Raman": "8A2", "Raman and infrared": "9A1 + 7B1 + 9B2"}, "mean_electronic_permittivity": 6.35}, "structure": {"cell": {"a": 9.798, "b": 5.733, "c": 5.376}, "sites": [["Zn", "8b", 0.1721, 0.1616, 0], ["Ta", "4a", 0, 0.3298, 0.4902], ["N", "4a", 0, 0.3462, 0.8588], ["N", "8b", 0.1596, 0.1699, 0.3776]], "relaxed_in": "r²SCAN", "starting_structure": "a calculated one from the Materials Project"}, "ground_state": {"method": "r²SCAN", "program": "dft", "energy_above_hull_meV_per_atom": 0, "magnetic_order": "none"}, "notes_on_the_results": {"notes": ["In the vibration at 819 cm⁻¹, with the largest move of an atom taken as 0.1 Å, the first-order changes of length include +0.01 to +0.10 Å for Ta–N (1.91 to 1.99 Å long, and changing most at 1.91) and −0.04 to −0.02 Å for Zn–N (2.01 to 2.13 Å long, and changing most at 2.01).", "For the three strongest lines, the sites with at least 15% of the kinetic energy are: N2 (93%) in the A1 line at 819 cm⁻¹; N1 (94%) in the A1 line at 648 cm⁻¹; N1 (86%) in the B2 line at 591 cm⁻¹. An element's sites are numbered in the structure's order.", "With a least direct gap of only 2.72 eV in r²SCAN, the Raman strengths are rough, and in our test a gap of 1.2 eV gave ZnO the wrong strongest line. They grow fast as a gap narrows, so any error in the gap shows in them, and a laser of 2.33 eV that is near the real gap, or above it, gives other strengths, by resonance.", "A separate calculation of its harmonic spectrum, by frozen waves, found no imaginary mode at its own wavevectors."]}, "run_times": {"this_property": ["r²SCAN DFPT Γ-point phonons, permittivity and Born charges with their ground state (12 atoms, 90 k-points, further k-points of its own for the field's response): 39 s on 16 vCPUs (Intel Xeon).", "r²SCAN DFPT Raman tensors and χ⁽²⁾ with their ground state (12 atoms, 80 k-points, further k-points of its own for the field's response): 39 s on 16 vCPUs (AMD EPYC).", "Together these used 21 vCPU-minutes."]}}